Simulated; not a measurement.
{"film": "amorphous In–Zn oxide (In:Zn = 1:3)", "defect": "an oxygen vacancy", "method": "Plane-wave PAW DFT in VASP 6.6.1, with the potentials In_d, Ga_d_GW, Zn, O and H, at 450 eV, in a periodic amorphous cell of about 72 metal atoms, made self-consistent at the one k-point (¼, ¼, ¼). Each run begins with a rough one in PBEsol, which in a charged cell gives a BRMIX warning, as it starts from neutral atoms. Every run is a single point at a structure that r²SCAN relaxed in our DFT code, in a cell that a learned potential had quenched. A defect's structure is a minimum from a search about one site. It needn't be the lowest there, nor its charge the stable one. The cell has one defect for about 100 O, and a uniform background cancels any charge. Its O are matched to the perfect film's by the least movement, which also names any vacant site, and a distance from the defect is from the nearest of that site and its H. r²SCAN and LAK are meta-GGAs, and HSE06 is a screened hybrid. A shift is a core electron's binding energy, as XPS sees it, less its element's mean in the perfect cell. An initial-state shift has no hole, and is that of the depth of r²SCAN's 1s level, for the metals too. A shift with the hole comes from the cost in total energy of taking an electron from one atom's O 1s, In 3d, Ga 2p or Zn 2p shell and out of the cell, while the valence electrons relax, without spin, and the atoms and the other core electrons are held. That cost less the 1s level's depth is set against its mean over eight O, or two atoms of that metal, drawn at random from the perfect cell, and the difference is added to the initial-state shift. A defect's cell is aligned with the perfect one on the levels of the half of the atoms that lie furthest from the defect. The atoms described are any hydroxyl's O, the nearest metal to any H on metal and, where electrons are trapped, the nearby metal or pair of metals whose spheres gain most s electrons in r²SCAN. Beside an H, those must also match the metals that hold the electrons in our DFT code. If that leaves no O or no metal, the most changed one is added, which is that within 4 Å whose 1s level the defect moves most, up or down. In, Ga and Zn count as bonded to O within 2.65, 2.35 and 2.5 Å, and to H within 2.45, 2.2 and 2.25, and H to O within 1.3.", "film's_making": "The film is modelled by 7 cubic, periodic and stoichiometric cells of 153 atoms, with no surface and no hydrogen of their own. A learned potential cooled each from a melt, at 30 K/ps from 1,900 to 700 K, at no pressure. Most compositions were cooled more slowly, but those like this one then tend to crystallise. 3 more of this film's cells were dropped for beginning to crystallise. r²SCAN relaxed the cells to zero pressure, though a cube keeps a shear stress of about 1 GPa, and aged them: it put a vacancy (neutral, and +2) or a proton at each O, or a hydride beside each metal atom, relaxed, undid that and relaxed again, and kept any form that was over 0.04 eV lower with no O–O or metal–metal bond. A wider search can still find lower ones. A sputtered or ALD film isn't made so, and its structure may differ.", "known_errors": "An initial-state shift can have the wrong sign beside a defect: in our first 450 or so defects, r²SCAN's hole added 0.4 to 1.0 eV at a hydroxyl, and took 0.3 to 1.0 eV from a metal with trapped electrons, 0.2 ± 0.1 from a hydride's metal and 0.1 ± 0.2 from an O beside a vacancy. Beside a charged defect that was alone, with no free carriers, the shifts would be roughly 0.2 eV higher for each positive charge and lower for each negative one, which can be 100% of them, and that isn't added. The few drawn atoms leave the zero of the shifts with a hole unsure by about 0.04 eV, or 8% of a shift of 0.5 eV. In five defects' cells, a cutoff of 600 eV or four k-points moved r²SCAN's shifts by at most 0.01 eV, or 2% of their mean size. Between gases, such shifts were within about 5% of those of PySCF with all electrons, though each metal had only two or three gases. No larger cell was tried, and no second code has repeated a film.", "lab_check": "Against hydroxyls' measured O 1s shifts in eight crystalline hydroxides and oxyhydroxides, r²SCAN's were 14% (0.16 eV) off on average, mostly too small, which passes our bar of 25%. LAK's and HSE06's were 12% off. In amorphous InGaZnO₄, ZnGa₂O₄ and ZnAl₂O₄, seven separations of O 1s from a metal's line, less the same in that metal's own oxide, were 92% (0.23 eV) off in r²SCAN, which misses that bar, though the sources themselves scatter by 0.1 to 0.3 eV. The shifts of metal–metal bonds in GaSe and InSe had the right sign and were 33% too small, but are too few for a test. No shift at a vacancy or a hydride was checked.", "series": "XPS shifts: oxygen vacancies in amorphous In–Zn oxide (In:Zn = 1:3)", "cell": {"name": "cell 1, site 89", "atoms_with_no_defect": "In18 Zn54 O81", "side_Å": 12.35, "film's_density_g/cm³": 6.03}, "charge": "0", "metals_about_the_vacant_site_in_the_perfect_film": "InZn3", "atoms_within_4_Å_of_the_defect_or_described_below,_by_their_numbers_in_this_cell,_xyz_in_Å": "the vacant site: 0.00 0.00 0.00; Zn 63: 0.99 1.01 0.27; Zn 67: -1.43 1.01 -0.49; O 139: 1.63 -0.91 -0.40; In 9: -0.05 -0.91 -1.75; Zn 52: 1.19 -1.55 1.49; O 73: -2.37 0.77 1.23; O 125: -2.53 -0.34 -1.44; O 142: 1.54 1.52 2.14; O 105: 0.00 -0.91 2.91; Zn 58: -1.88 -0.84 2.29; O 78: 0.70 0.76 -2.98; O 91: 2.30 2.18 -0.61; O 95: 0.18 -3.14 1.10; O 147: -1.16 -2.82 -1.51; Zn 39: 1.29 2.50 -2.26; Zn 50: -1.70 -3.20 0.31; O 120: -0.90 3.43 1.17; O 144: -2.37 2.31 -1.91; Zn 30: -1.34 3.55 -0.82; Zn 53: 3.41 -1.86 -0.05; O 115: -3.06 -2.07 1.20; Zn 32: -2.15 2.37 2.39", "about_this_form": ["This form is a minimum in r²SCAN, but not in HSE06. Relaxing it in HSE06 in our DFT code led to another structure, with a move of 0.6 Å. All values here, HSE06's included, are at r²SCAN's structure.", "In r²SCAN this form's highest filled level lies 0.3 to 0.7 eV under the conduction edge. "], "atoms": [{"line": "O 1s of atom 139", "is": "the most changed O within 4 Å", "neighbours_(and_how_many_O_each_metal_has)": "Zn at 2.05 Å (4 O), Zn at 2.05 Å (4 O), Zn at 2.13 Å (3 O), In at 2.16 Å (5 O)", "from_the_defect_Å": 1.91, "in_the_perfect_film": "Zn at 2.00 Å (4 O), Zn at 2.02 Å (4 O), Zn at 2.13 Å (4 O), In at 2.16 Å (5 O)", "moved_from_there_Å": 1.43, "initial-state_shift_in_r²SCAN_eV": 0.2, "of_which_the_change_from_the_perfect_film_eV": 0.27, "shift_with_the_hole_eV": {"r²SCAN": -0.16, "LAK": -0.18, "HSE06": -0.18}}, {"line": "Zn 2p of atom 67", "is": "a metal with a share of the trapped electrons", "neighbours": "O at 1.97, 1.99 and 2.14 Å; nearest metal Zn at 2.54 Å", "from_the_defect_Å": 1.82, "in_the_perfect_film": "O at 1.94, 1.96, 1.98 and 2.03 Å; nearest metal Zn at 2.62 Å", "moved_from_there_Å": 0.25, "s_electrons_gained_in_r²SCAN": 0.09, "initial-state_shift_in_r²SCAN_eV": 0.99, "of_which_the_change_from_the_perfect_film_eV": 0.7, "shift_with_the_hole_eV": {"r²SCAN": 0.05, "LAK": -0.05, "HSE06": -0.03}}, {"line": "Zn 2p of atom 63", "is": "a metal with a share of the trapped electrons", "neighbours": "O at 1.96, 2.02 and 2.13 Å; nearest metal Zn at 2.54 Å", "from_the_defect_Å": 1.44, "in_the_perfect_film": "O at 1.90, 1.93, 1.96 and 2.20 Å; nearest metal Zn at 2.64 Å", "moved_from_there_Å": 0.66, "s_electrons_gained_in_r²SCAN": 0.04, "initial-state_shift_in_r²SCAN_eV": 0.76, "of_which_the_change_from_the_perfect_film_eV": 0.42, "shift_with_the_hole_eV": {"r²SCAN": 0.02, "LAK": -0.04, "HSE06": -0.02}}], "other_atoms_within_4_Å": {"columns": "the atom (and its neighbours), its distance from the defect in Å, its initial-state shift in r²SCAN, and the change in that from the perfect film, in eV", "rows": ["In 9 (5 O) 1.98 0.52 0.42", "Zn 52 (4 O) 2.46 -0.15 0.17", "O 73 (InZn3) 2.78 0.01 0.07", "O 125 (In3Zn2, was In2Zn2) 2.93 -0.01 0.10", "O 142 (InZn3) 3.05 0.30 0.11", "O 105 (InZn3) 3.05 0.69 0.27", "Zn 58 (4 O) 3.08 0.18 0.01", "O 78 (InZn3) 3.16 0.35 0.21", "O 91 (Zn4) 3.22 0.00 -0.11", "O 95 (Zn4) 3.33 -0.06 -0.20", "O 147 (In2Zn2) 3.40 0.13 -0.03", "Zn 39 (4 O) 3.61 0.06 0.30", "Zn 50 (4 O) 3.64 -0.10 -0.10", "O 120 (InZn3, was Zn4) 3.73 0.42 -0.24", "O 144 (InZn3) 3.82 -0.17 -0.16", "Zn 30 (4 O) 3.88 0.31 -0.04", "Zn 53 (4 O) 3.88 -0.16 0.10", "O 115 (InZn3) 3.89 0.03 -0.11", "Zn 32 (4 O) 4.00 0.16 -0.14"]}, "initial-state_shifts_in_r²SCAN_of_the_cell's_80_O": {"mean_change_from_the_perfect_film_of_the_12_within_4_Å_eV": 0.01, "greatest_eV": {"here": 0.69, "at_the_same_sites_in_the_perfect_film": 0.66}, "number_over_+0.8_eV": {"here": 0, "at_the_same_sites_in_the_perfect_film": 0}}, "mean_seconds_for_one_hole_on_16_vCPUs,_with_the_last_two_starting_from_r²SCAN's_orbitals": {"the start in PBEsol": 201, "r²SCAN": 327, "LAK": 506, "HSE06": 2013}, "run_times": ["r²SCAN ground state, with core levels and field gradients, in VASP, 2 runs (152 to 153 atoms): 365 to 464 s each on 16 vCPUs (AMD EPYC).", "single points with a core hole in r²SCAN, then LAK, then HSE06, in VASP, 3 runs (152 atoms): 2,759 to 3,203 s each on 16 vCPUs (Intel Xeon).", "LAK ground state, with core levels and field gradients, in VASP (152 atoms): 725 s on 16 vCPUs (AMD EPYC).", "HSE06 ground state, with core levels and field gradients, in VASP (152 atoms): 2,567 s on 16 vCPUs (Intel Xeon)."]}